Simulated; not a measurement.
{"formula": "P2O5", "space_group": "Pnma", "property": "relaxed structure and formation energy", "method": {"name": "r²SCAN+rVV10", "program": "dft", "known_error": "On layered crystals in our tests, it missed measured formation enthalpies by 0.08 eV per atom and volumes by 1.9% on average. Its competing phases and elements may have used any of our builds. Put on one zero, their energies agreed within 0.13 meV per atom in nine of ten, but about one magnetic run in fifty ended in another state."}, "notes": ["A learned potential took the relaxation's first steps, and DFT finished it. No distortion of lower symmetry was looked for, except any that an order of spins or orbitals brings, so the crystal may be unstable against one.", "The hull is built from a list of measured and predicted phases of these elements, in the same method. Most of those were relaxed by a learned potential and then loosely by DFT, which in a few left the potential's cell as it was.", "A label such as P1 counts that element's sites, in the structure's order.", "The formation energy is relative to black P (measured enthalpies usually start from red P or else from white P, which lies higher) and O₂ molecules.", "The gap in r²SCAN+rVV10 is typically 20 to 30% too narrow, by our tests."], "structure": {"cell": {"a": 9.1, "b": 4.899, "c": 7.108}, "sites": [["P", "4c", 0.0943, 0.25, 0.1581], ["P", "4c", 0.2619, 0.25, 0.7972], ["O", "4c", 0.1425, 0.25, 0.6635], ["O", "4c", 0.2257, 0.25, 0.0146], ["O", "4c", 0.4443, 0.25, 0.4133], ["O", "8d", 0.1299, 0.0017, 0.2905]], "relaxed_in": "r²SCAN+rVV10", "before_relaxation": {"source": "a measured one from the Crystallography Open Database", "space_group": "Pnma", "cell": {"a": 9.193, "b": 4.89, "c": 7.162}, "sites": [["P", "4c", 0.0979, 0.25, 0.1543], ["P", "4c", 0.2576, 0.25, 0.7915], ["O", "4c", 0.1388, 0.25, 0.6611], ["O", "4c", 0.2238, 0.25, 0.007], ["O", "4c", 0.4483, 0.25, 0.4104], ["O", "8d", 0.1358, 0.0014, 0.2838]]}}, "values": {"formation_energy_eV_per_atom": -2.163, "energy_above_hull_meV_per_atom": 0, "cohesive_energy_eV_per_atom": 5.21, "band_gap_eV": 6.18, "gap_is_direct": false, "least_direct_gap_eV": 6.2, "density_g_per_cm3": 2.98, "volume_Å3_per_atom": 11.32, "magnetic_order": "none", "dimensions_of_bonding": 2, "is_polar": false, "nearest_neighbours_Å": {"P–O": 1.44}, "neighbours": {"P1": "4 O (1 at 1.46 and 3 at 1.57 Å)", "P2": "4 O (1 at 1.44 and 3 at 1.58 Å)", "O1": "1 P at 1.44 Å", "O2": "2 P at 1.57 and 1.58 Å (142° apart)", "O3": "1 P at 1.46 Å", "O4": "2 P at 1.57 and 1.58 Å (139° apart)"}, "lowest_mixture_of_other_formulas": [{"formula": "P4O9", "space_group": "R-3c", "share_of_atoms": 0.929, "formation_energy_eV_per_atom": -2.048, "structure_is_from": "the Materials Project"}, {"formula": "O2", "space_group": "C2/m", "share_of_atoms": 0.071, "formation_energy_eV_per_atom": -0.068, "structure_is_from": "the Materials Project"}], "energy_above_that_mixture_meV_per_atom": -256}, "measured": ["Measured at 233 K: a = 9.193 Å, b = 4.890 Å and c = 7.162 Å (Stachel et al., Acta Crystallographica C, 1995; COD 2003536). The relaxed volume is 1.6% smaller. In the measured cell, the relaxed fractional coordinates put every atom within 0.08 Å of its measured place.", "Measured on P4O10 (amorphous): cohesive energy 1626.8 kcal/mol, or 5.0389 eV per atom (298 K, thermochemical).", "Measured on P4O10 (hexagonal, R3c): cohesive energy 4.9512 eV per atom (0 K).", "Measured on P4O10 (phase not stated): cohesive energy 6734.3 kJ/mol (enthalpy of atomisation at 298 K).", "Measured: density 2720 kg/m³ (layer form).", "Measured: density 2.89 g/cm³ (O′ (orthorhombic)).", "Measured on P4O10 (hexagonal, R3c): formation enthalpy -702.7 kcal/mol (298 K).", "Measured on P2O5 (M form, R3c): formation enthalpy -360 kcal/mol (291 K, from white P, combustion calorimetry).", "Measured on P2O5 (phase not stated): formation enthalpy -1506 kJ/mol (298 K).", "Measured on P2O5 (amorphous): optical gap 8.6 eV (UV absorption edge).", "Measured: volume 11.69 Å³/atom (diffraction).", "Measured: volume 11.50 Å³/atom (233 K, diffraction)."], "notes_on_the_results": {"notes": ["Through its 4 O, each P shares corners with 3 P (P–O–P 139 to 142°).", "The strongest bonds, judged by their lengths, form layers, and the shortest contact between those is O–O at 2.79 Å.", "Another structure of this formula, a measured one (COD 1544347) in space group Fdd2, whose strongest bonds, judged by their lengths, form a three-dimensional network, lies 14 meV per atom above the crystal.", "The relaxed crystal is itself among the listed phases, one from the Materials Project, and the Materials Project or the COD lists a sample in its space group.", "No moments survive from a start with parallel spins.", "The band gap is indirect, from the zone-boundary point k = (0.5, 0, 0.5) to Γ. The least direct gap lies at Γ. Here k is in the reciprocal axes of the conventional cell."]}, "run_times": {"relaxation_and_ground_state": ["r²SCAN+rVV10 single point (28 atoms, 36 k-points, spin-polarised): 8 s on 16 vCPUs (AMD EPYC).", "r²SCAN+rVV10 relaxation, 2 runs (28 atoms): 7 s (36 k-points, 10 steps) and 12 s (120 k-points, 2 steps) on 16 vCPUs (AMD EPYC).", "r²SCAN+rVV10 single point with band energies, 2 runs (28 atoms, 36 k-points): 13 s (bands at 20 k-points) and 19 s (bands at 65 k-points) on 16 vCPUs (Intel Xeon).", "Together these used 16 vCPU-minutes."]}}